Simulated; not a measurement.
{"formula": "Sn2P2S6", "space_group": "Pc", "property": "Bader charges", "method": {"name": "r²SCAN, with Bader's analysis of the density", "program": "our DFT code", "known_error": "In our tests on over 100 crystals, our DFT code's and VASP's mean charges of an element differed by 0.01 e in the median, and by about 0.3 e at most, in perchlorates, where our DFT code's match a calculation with all the electrons."}, "notes": ["Sites are numbered by element in the order of the structure's list, and are given only where an element's atoms differ by 0.05 e or more.", "A Bader charge is not an oxidation state: in a salt it's usually smaller, and in an alloy it also counts how the atoms share the space.", "Our own script averages the atoms' charges, and gives any maximum of the density on a bond between two like atoms of a non-metal or metalloid to those atoms.", "The values leave out spin–orbit coupling.", "The remaining notes are on the crystal's structure and ground state.", "The gap in r²SCAN is typically 20 to 30% too narrow, by our tests."], "caution": "The crystal's structure or ground state is in some doubt; see the notes after the results.", "values": {"mean_charges_e": {"Sn": 1.14, "P": 1.34, "S": -0.83}, "charges_of_unlike_sites_e": {"S1": -0.82, "S2": -0.83, "S3": -0.81, "S4": -0.87, "S5": -0.82, "S6": -0.8}, "mean_basin_volumes_Å3": {"Sn": 24.8, "P": 10.9, "S": 29.2}}, "structure": {"cell": {"a": 6.602, "b": 7.577, "c": 11.882, "beta": 123.88}, "sites": [["Sn", "2a", 0, 0.1042, 0], ["Sn", "2a", 0.4597, 0.3623, 0.5173], ["P", "2a", 0.0798, 0.3627, 0.6413], ["P", "2a", 0.3288, 0.1435, 0.7708], ["S", "2a", 0.101, 0.0527, 0.2494], ["S", "2a", 0.3119, 0.4507, 0.1522], ["S", "2a", 0.4886, 0.0681, 0.6722], ["S", "2a", 0.5568, 0.231, 0.9612], ["S", "2a", 0.8573, 0.2512, 0.4561], ["S", "2a", 0.9048, 0.4525, 0.726]], "relaxed_in": "r²SCAN", "starting_structure": "a measured one from the Crystallography Open Database"}, "ground_state": {"method": "r²SCAN", "program": "our DFT code", "energy_above_hull_meV_per_atom": 0, "magnetic_order": "none"}, "notes_on_the_results": {"notes": ["The remaining notes are on the crystal's structure and ground state.", "Its volume ends 8% larger than in the measured structure from which it began, which is beyond the usual error."]}, "run_times": {"this_property": ["Our DFT code, r²SCAN single point with Bader charges (20 atoms, 72 k-points): 10 s on 16 vCPUs (AMD EPYC)."]}}